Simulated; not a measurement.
{"formula": "Zn(HSO4)2", "space_group": "P2_1/c", "property": "lattice thermal conductivity", "of": {"temperature_K": 600}, "method": {"name": "the phonons' Boltzmann equation with three-phonon, four-phonon and isotope scattering, and wave-like tunnelling between branches, on forces from r²SCAN", "program": "The DFT code, phono3py 4.13 and FourPhonon 1.3, with our own scripts for the force constants", "known_error": "In our tests near 300 K, some in PBEsol, crystals that were too anharmonic for this method or had imaginary modes came out at 0.3 to 4 times the measured value."}, "notes": ["The crystal is taken as perfectly ordered, and any mixing of its elements on one kind of site, as in a solid solution, would usually lower the conductivity, and greatly if their masses differ widely.", "An element's sites are numbered in the order in which the structure lists them.", "Wavevectors q are in the reciprocal axes of the conventional cell.", "The remaining notes are on the crystal's structure and ground state.", "The gap in r²SCAN is typically 20 to 30% too narrow, by our tests."], "caution": "Some of these results are doubtful; see the notes after them.", "structure": {"cell": {"a": 4.888, "b": 8.324, "c": 8.061, "beta": 117.83}, "sites": [["Zn", "2a", 0, 0, 0], ["H", "4e", 0.4257, 0.018, 0.6481], ["S", "4e", 0.3296, 0.6785, 0.2778], ["O", "4e", 0.0664, 0.6278, 0.3027], ["O", "4e", 0.3029, 0.6522, 0.7208], ["O", "4e", 0.3175, 0.5869, 0.1063], ["O", "4e", 0.3737, 0.1469, 0.0585]], "relaxed_in": "r²SCAN", "starting_structure": "a calculated one from the Materials Project"}, "values": {"conductivity_W_per_m_K": null}, "ground_state": {"method": "r²SCAN", "program": "dft", "energy_above_hull_meV_per_atom": 0, "magnetic_order": "none"}, "notes_on_the_results": {"notes": ["The conductivity isn't settled, since the calculation gives its phonons a mean width of 38.3% of their frequencies, counting none as over 100%, which is too wide for the method, whose limit is 8%. That width may be the method's error, since the crystal has stiff bonds, with phonons up to 3276 cm⁻¹, and where such bonds swing, as in a molecular ion, this method can overstate four-phonon scattering. Without four-phonon scattering, whose calculated rates are unsure once they are so high, the mean width would be 5.9%. The fitted force constants give no imaginary phonon.", "The solution itself came to 1.51 W/(m K), as a mean over directions. That and the figures below may be far off, and count as no values. In our tests, crystals that were too anharmonic mostly came out at 0.4 to 0.9 times their measured conductivities, but CuI at 4 times. The force constants were fitted to the forces in 70 randomly displaced supercells, with Born charges found by perturbation theory with r²SCAN.", "By direction, the solution came to 1.39 W/(m K) along a, 2.04 along b and 1.07 along c, and its principal values are 1.06, 1.43 and 2.04. The lowest lies 9° from c.", "The heat capacity is 2.94 MJ/(m³ K). In displacements as large as classical thermal motion's, the cubic forces are 20% of the harmonic ones. The strongest bonds set that figure, which says little of a loosely held atom. Over all the modes, most of which carry little heat, the phonons' widths are on average 38.3% of their frequencies, and would be 5.9% without four-phonon scattering. Four-phonon collisions make 59% of the scattering of those that carry the heat.", "Half of the heat is carried by phonons below 48 cm⁻¹, and nine tenths below 259, in a spectrum that reaches 3276 and whose widest gap runs from 1356 to 3194. Half is carried by free paths of over 1.6 nm, in modes that hold 0.58% of the heat capacity. Half is carried by phonons that are faster than 2.4 km/s, and half by those that live longer than 0.57 ps. These medians follow whichever modes still carry the heat, so more scattering can raise them.", "By frequency, in steps of 200 cm⁻¹ from zero, the shares of the heat are 83, 10, 1, 0, 0 and 2%, with 3% above 1200. By branch, counted from the lowest at each wavevector, the first 6 carry 24, 23, 18, 2, 1 and 1%, and the other 72 together 31%.", "These are the 8 modes with the largest shares of the heat on this mesh of 225 wavevectors, each with its number of equivalent wavevectors, its frequency, speed and lifetime, and their joint share: branch 3 at q = (1/9, 0, 0), ×2, 42 cm⁻¹, 4.8 km/s, 2.1 ps, 5.2%; branch 2 at q = (1/9, 1/5, 0), ×4, 34 cm⁻¹, 2.8 km/s, 2.5 ps, 3.7%; branch 1 at q = (0, 0, 1/5), ×2, 22 cm⁻¹, 2.5 km/s, 4.8 ps, 3.5%; branch 1 at q = (1/9, 0, 0), ×2, 22 cm⁻¹, 2.5 km/s, 5.3 ps, 3.3%; branch 1 at q = (1/9, 0, −1/5), ×2, 23 cm⁻¹, 2.4 km/s, 4.7 ps, 3.0%; branch 2 at q = (1/9, 0, 0), ×2, 26 cm⁻¹, 3.1 km/s, 2.9 ps, 2.9%; branch 2 at q = (0, 1/5, 1/5), ×4, 33 cm⁻¹, 2.6 km/s, 2.1 ps, 2.8%; branch 3 at q = (0, 0, 1/5), ×2, 35 cm⁻¹, 3.6 km/s, 1.8 ps, 2.7%. The modes nearest Γ also stand for the longer waves that the mesh misses, so their shares, and those of the lowest frequencies, depend on the mesh. The four-phonon rates are sampled at random, so the lifetime and share of a mode that is scattered mostly that way can be far off.", "It would be 37% higher without four-phonon scattering, the same with one isotope of each element, and the same by relaxation times. Tunnelling between modes gives 86% of it, or 1.3 W/(m K), which is left out of the shares of the heat above. Our own correction for the longest sound waves, which phono3py's mesh samples poorly, gives 3% of the conductivity. In grains of 100 nm, whose walls scatter every phonon, it is 1.50 W/(m K), or 99% as much. That includes 1.3 W/(m K) of tunnelling, which was calculated again with the walls' scattering added to the modes' widths. Of the heat in those grains, tunnelling aside, half is carried below 48 cm⁻¹ and nine tenths below 264, and the lowest three branches carry 63%. With tunnelling, the conductivity within such a grain is 1.38 W/(m K) along a, 2.03 along b and 1.06 along c. Tunnelling isn't calculated again for the mean values without four-phonon scattering and with one isotope of each element, but is held at 1.3 W/(m K).", "By the fitted force constants, the lowest optical mode at Γ is 57 cm⁻¹, with 69% of its kinetic energy on O (27% on O1 and 19% on O3) and 30% on S; and the lowest mode of the waves that double the cell, at q = (0, 1/2, 0), is 48 cm⁻¹, with 57% of its kinetic energy on O (19% on O3 and 19% on O1), 23% on S and 19% on Zn. A mode can be low because its atoms are heavy, so these shares needn't show which atom is held most loosely.", "At 600 K its phonons are strongly damped. Heat then also shifts their frequencies, which is left out, and can change the value by a third or more. The widths and the four-phonon share may be too high, and the conductivity too low, since the crystal has stiff bonds, with phonons up to 3276 cm⁻¹, and where such bonds swing, as in a molecular ion, this method can overstate four-phonon scattering. Hydrogen's zero-point motion is large, and its effect on the force constants is left out. In our test, r²SCAN gave LiH 1.5 times its measured conductivity, and NaH 3 times a pressed pellet's.", "A separate calculation of its harmonic spectrum, by frozen waves, found no imaginary mode at its own wavevectors."]}, "run_times": {"this_property": ["Drawing of randomly displaced supercells: 5 s on 4 vCPUs (AMD EPYC).", "r²SCAN single point, 74 runs: from 5 s (78 atoms, 6 k-points) to 20 s (130 atoms, 2×2×2 k-mesh) on 16 vCPUs (AMD EPYC), summing to 14 min.", "r²SCAN DFPT permittivity and Born charges with their ground state (26 atoms, 36 k-points, further k-points of its own for the field's response): 11 s on 16 vCPUs (AMD EPYC).", "phono3py and FourPhonon, phonon Boltzmann transport with three-phonon scattering and randomly sampled four-phonon processes, after a fit of force constants to given forces (26 atoms, 225 three-phonon q-points): 22 min on 16 vCPUs (Intel Xeon).", "Together these used 9.6 vCPU-hours."]}}